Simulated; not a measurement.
{"formula": "FePd2Se6", "space_group": "C2/m", "property": "Bader charges", "method": {"name": "r²SCAN+rVV10, with Bader's analysis of the density", "program": "our DFT code", "known_error": "In our tests on over 100 crystals, our DFT code's and VASP's mean charges of an element differed by 0.01 e in the median, and by about 0.3 e at most, in perchlorates, where our DFT code's match a calculation with all the electrons."}, "notes": ["Sites are numbered by element in the order of the structure's list, and are given only where an element's atoms differ by 0.05 e or more.", "A Bader charge is not an oxidation state: in a salt it's usually smaller, and in an alloy it also counts how the atoms share the space.", "Our own script averages the atoms' charges, and gives any maximum of the density on a bond between two like atoms of a non-metal or metalloid to those atoms.", "Electrons between the atoms, as in an electride, count as an atom's unless the density has a maximum there.", "The remaining notes are on the crystal's structure and ground state.", "Without a U, r²SCAN+rVV10 can turn an insulating sulfide or selenide with moments into a metal, as r²SCAN did GaV₄S₈ in our tests, though most such metals had no gap in HSE06 either.", "r²SCAN+rVV10 can give a metal moments that are too large, or that the real one lacks, and can choose the wrong order."], "caution": "The crystal's structure or ground state is in some doubt; see the notes after the results.", "values": {"mean_charges_e": {"Fe": 0.9, "Pd": 0.31, "Se": -0.25}, "charges_of_unlike_sites_e": {"Se1": -0.14, "Se2": -0.27, "Se3": -0.35}, "mean_basin_volumes_Å3": {"Fe": 10.3, "Pd": 15.3, "Se": 25.2}}, "structure": {"cell": {"a": 11.399, "b": 3.633, "c": 11.806, "beta": 128.32}, "sites": [["Fe", "2a", 0, 0, 0], ["Pd", "4i", 0.3353, 0, 0.6691], ["Se", "4i", 0.0901, 0, 0.4205], ["Se", "4i", 0.2388, 0, 0.24], ["Se", "4i", 0.4213, 0, 0.0783]], "relaxed_in": "r²SCAN+rVV10", "starting_structure": "a calculated one from the Alexandria database"}, "ground_state": {"method": "r²SCAN+rVV10", "program": "our DFT code", "energy_above_hull_meV_per_atom": 67, "magnetic_order": "antiferromagnetic"}, "notes_on_the_results": {"notes": ["The remaining notes are on the crystal's structure and ground state.", "In its magnetic order, a distortion strains the crystal by up to 0.6% and shifts atoms by up to 0.02 Å, which is averaged out in the structure that is given."]}, "run_times": {"this_property": ["Our DFT code, r²SCAN+rVV10 single point with Bader charges (18 atoms, 270 k-points, spin-polarised): 4.8 min on 16 vCPUs (Intel Xeon)."]}}